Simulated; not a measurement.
{"formula": "PtRhF6", "space_group": "P-1", "property": "orbital make-up of the electronic states", "method": {"name": "r²SCAN, with Löwdin's projections of the states", "program": "our DFT code", "known_error": "In our tests on 61 crystals, our DFT code and VASP agreed within 0.05 eV on a centre and 1 point on a share nine times in ten, but another choice of orbitals often changes a share by 10 to 60% of itself, and typically moves a centre by 0.1 eV, or by 0.3 for an early metal's d and 0.7 for a metal's p."}, "notes": ["Our DFT code projects the states on free atoms' orbitals, made orthogonal by Löwdin's method, and our own script averages over energy, so counts and shares are approximate.", "A shell's centre is the mean energy of the middle 80% of its filled states, over all its element's atoms, and its marks are the means around their 10% and 90% points. Its count includes its share of the bonds, so a formally empty shell has one too.", "What a shell has below the lowest energy that is counted, as in the 2s bands of N, O and F, is left out, so its count can be short.", "Energies are from the valence-band top, and states are counted down to −12 eV. A shell may have gaps between its marks, so its centre is a mean and needn't be a level. Weight in a distant band can pull a mark far out, and the centre too.", "The shares of the highest filled and the lowest empty state are means over any states that are degenerate with them. Those within 0.3 eV can differ, since a flatter band nearby can outweigh that state.", "The rest of the states lies in shells that aren't named, such as most elements' outer s, or in no orbital, as between the atoms. Most metals' empty p shells aren't projected on, so their neighbours' counts and shares take in part of that weight.", "These states are calculated without spin–orbit coupling, which would split Pt 5d.", "The remaining notes are on the crystal's structure and ground state.", "The magnetic orders were compared without spin–orbit coupling, which is strong on Pt, and can change which is lowest.", "r²SCAN can choose the wrong magnetic order, or give one to a crystal that really has none."], "caution": "The crystal's structure or ground state is in some doubt; see the notes after the results.", "structure": {"cell": {"a": 4.894, "b": 4.965, "c": 5.338, "alpha": 65.05, "beta": 89.81, "gamma": 60.94}, "sites": [["Pt", "1a", 0, 0, 0], ["Rh", "1f", 0.5, 0, 0.5], ["F", "2i", 0.0896, 0.165, 0.2525], ["F", "2i", 0.2473, 0.1705, 0.7502], ["F", "2i", 0.4338, 0.4654, 0.2641]], "relaxed_in": "r²SCAN", "starting_structure": "a calculated one from the Alexandria database"}, "values": {"filled_shells": {"Pt 5d": {"electrons_per_atom": 7.8, "centre_eV": -3.16, "lower_mark_eV": -7.4, "upper_mark_eV": -1.0}, "Rh 4d": {"electrons_per_atom": 7.0, "centre_eV": -2.5, "lower_mark_eV": -7.1, "upper_mark_eV": -0.6}, "F 2p": {"electrons_per_atom": 5.5, "centre_eV": -5.26, "lower_mark_eV": -7.5, "upper_mark_eV": -2.6}}, "shares_within_0.3_eV_of_the_valence_band_top_percent": {"Pt 5d": 40, "F 2p": 35, "Rh 4d": 21, "the rest": 4}, "shares_within_0.3_eV_of_the_conduction_band_bottom_percent": {"Pt 5d": 38, "Rh 4d": 30, "F 2p": 26, "the rest": 6}, "shares_of_the_highest_filled_state_percent": {"F 2p": 35, "Rh 4d": 34, "Pt 5d": 27, "the rest": 4}, "shares_of_the_lowest_empty_state_percent": {"Rh 4d": 36, "Pt 5d": 34, "F 2p": 24, "the rest": 6}}, "ground_state": {"method": "r²SCAN", "program": "our DFT code", "energy_above_hull_meV_per_atom": 36, "magnetic_order": "antiferromagnetic", "kind_of_order_is_decided_in_this_method": false}, "notes_on_the_results": {"notes": ["The remaining notes are on the crystal's structure and ground state.", "The crystal's relaxation began in space group R-3 with 8 atoms in the primitive cell, and didn't keep that symmetry.", "The magnetic order is undecided, since the states that were compared may fill their orbitals differently.", "Against the structure on which the magnetic orders were first compared, the lowest one's relaxation strains the crystal by up to 3.7% and shifts atoms by up to 0.12 Å.", "Without a U, the gap in r²SCAN of a compound with moments on an open d shell can be several times too narrow."]}, "run_times": {"this_property": ["Our DFT code, r²SCAN single point with density of states (32 atoms, 108 k-points, 440-point k-mesh for the density of states, spin-polarised): 3.2 min on 16 vCPUs (AMD EPYC)."]}}